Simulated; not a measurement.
{"formula": "BaEuMgSb2", "space_group": "Cmc2_1", "property": "Mössbauer parameters", "of": {"nucleus": "151Eu"}, "method": {"name": "r²SCAN+rVV10", "program": "dft", "known_error": "In our tests its isomer shifts missed 26 measured ones by 1.3 mm/s on average, of a range of 14."}, "notes": ["The parameters are for atoms at rest. Velocities are for the γ ray of 21.54 keV. The coupling is eQVzz, for the ground level's tabulated quadrupole moment Q of +903 mb (Stone, IAEA, INDC(NDS)-0833, 2021).", "The isomer shift is against EuF₃, from the density at the nucleus by a straight line that is fitted to the measured shifts of 26 sites. It spreads the shifts of Eu(II) about half as widely again as they are measured. For Eu(III) it has held only in oxides and a fluoride. Beside Cl and Br, r²SCAN left that ion partly divalent, and its shift 4 mm/s too low. We haven't compared this nucleus's calculated couplings with measured ones.", "Spin–orbit coupling is left out, which can move the gradients at and beside Eu and Sb. In our tests it moved some heavy elements' by next to nothing, and Bi's in Bi₂Se₃ by over half.", "The gradients are those of the magnetic state, whose order, uneven filling of the orbitals or slight distortion can give a site a gradient or an asymmetry that the structure's symmetry forbids.", "In a metal, Eu that is really trivalent or of intermediate valence can come out too nearly divalent, with a shift that is several mm/s too low.", "The remaining notes are on the crystal's structure and ground state.", "r²SCAN can make the volume of a compound of divalent Eu 5% too small."], "caution": "The crystal's structure or ground state is in some doubt; see the notes after the results.", "structure": {"cell": {"a": 4.847, "b": 18.646, "c": 7.536}, "sites": [["Ba", "4a", 0, 0.1996, 0], ["Eu", "4a", 0, 0.0205, 0.2868], ["Mg", "4a", 0, 0.4069, 0.1206], ["Sb", "4a", 0, 0.1639, 0.5281], ["Sb", "4a", 0, 0.4405, 0.504]], "relaxed_in": "r²SCAN+rVV10", "starting_structure": "a calculated one from the Open Quantum Materials Database"}, "values": {"sites": {"Eu": {"isomer_shift_mm_per_s": -10.1, "quadrupole_coupling_mm_per_s": 8.32, "Vzz_1e21_V_per_m2": 6.62, "asymmetry": 0.13, "Vzz_axis": "at 16° to its shortest bond (to Sb)"}}}, "ground_state": {"method": "r²SCAN+rVV10", "program": "dft", "energy_above_hull_meV_per_atom": 0, "magnetic_order": "ferromagnetic", "kind_of_order_is_decided_in_this_method": false}, "notes_on_the_results": {"notes": ["No hyperfine field is given, since in our tests at Eu and Gd its contact part was 3 to 8 times the whole measured field.", "The remaining notes are on the crystal's structure and ground state.", "The magnetic order is undecided, since the lowest states are too close to rank with confidence.", "r²SCAN puts europium's filled 4f states too high, which often closes a gap, and then makes its magnetic order unreliable. In that functional the crystal's electrons nearly fill whole bands, so the real one may well be a semiconductor.", "Spin–orbit coupling takes the ground state's density of states at the Fermi level from 0.10 to 0.62 per eV per atom. So large a change may come from a sharp peak, and is then unreliable.", "r²SCAN+rVV10 can choose the wrong magnetic order in a metal."]}, "run_times": {"this_property": ["r²SCAN+rVV10 single point with electric field gradients, 2 runs (10 atoms, spin-polarised): 3.2 min (648 k-points) and 5.7 min (1,296 k-points) on 16 vCPUs (Intel Xeon)."]}}